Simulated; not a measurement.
{"formula": "K3LaTe2O9", "space_group": "P6_3/mmc", "property": "band gap under pressure", "method": {"name": "r²SCAN, from cells of slightly less and more volume with the shape and atoms relaxed, at 0 K", "program": "dft", "known_error": "In our tests of r²SCAN on nine mostly stiff crystals without moments, the gap's dE/d ln V was on average 1.0 eV from the measured one and its dE/dP 7 meV per GPa, though a soft crystal's error per GPa can be many times that."}, "notes": ["The slopes leave out spin–orbit coupling, which can change them.", "The remaining notes are on the crystal's structure and ground state.", "The gap in r²SCAN is typically 20 to 30% too narrow, by our tests."], "structure": {"cell": {"a": 6.075, "c": 15.1}, "sites": [["K", "2b", 0, 0, 0.25], ["K", "4f", "1/3", "2/3", 0.1172], ["La", "2a", 0, 0, 0], ["Te", "4f", "1/3", "2/3", 0.6561], ["O", "6h", 0.5288, 0.0576, 0.25], ["O", "12k", 0.1794, 0.3588, 0.5946]], "relaxed_in": "r²SCAN", "starting_structure": "a measured one from the Crystallography Open Database"}, "values": {"gap_slope_with_pressure_meV_per_GPa": 74.9, "gap_slope_with_log_volume_eV": -6.72, "least_direct_gap_slope_with_log_volume_eV": -6.72, "hydrostatic_bulk_modulus_GPa": 89.6}, "ground_state": {"method": "r²SCAN", "program": "dft", "energy_above_hull_meV_per_atom": 0, "band_gap_eV": 3.62, "band_gap_with_spin_orbit_eV": 3.63, "magnetic_order": "none"}, "notes_on_the_results": {"notes": ["With 2% less and more volume (steps of 0.02 in ln V), and the shape and atoms relaxed, the pressure changes by +1.87 and −1.72 GPa, which is a bulk modulus of 89.6 GPa. Each 1% of volume changes a by 0.42% and c by 0.17%.", "The r²SCAN gap changes by +135 meV when squeezed and by −133 meV when stretched, so dE/d ln V is −6.72 eV and dE/dP is 74.9 meV per GPa.", "The gap stays direct, so the least direct gap has nearly the same slope."]}, "run_times": {"this_property": ["r²SCAN relaxation in a fixed cell, 5 runs (30 atoms, 108 k-points): from 13 s (1 step) to 24 s (5 steps) on 16 vCPUs (AMD EPYC), summing to 97 s.", "r²SCAN single point with band energies, 3 runs (30 atoms, 32 k-points, bands at 20 k-points): 10 to 13 s each on 16 vCPUs (AMD EPYC), summing to 34 s.", "Together these used 35 vCPU-minutes."]}}